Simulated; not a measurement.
{"property": "capture of carriers at a defect's level", "host": "wurtzite AlN", "formula": "AlN", "space_group": "P6_3mc", "defect": "Sc on a site of Al next to a vacancy of N", "symbol": "Sc_Al–v_N", "level": "(+3/+2)", "series": ["Capture at the levels of Sc_Al–v_N in wurtzite AlN", "Capture at the (+3/+2) level of Sc_Al in wurtzite AlN, alone and with a neighbouring defect", "Capture at the (+3/+2) level of v_N in wurtzite AlN, alone and with a neighbouring defect"], "method": "Every value is calculated by DFT, and not measured, in our plane-wave PAW DFT code. Each is under its method's name: the screened hybrid HSE06; DD-r²SCAN, which is r²SCAN with a share of 1/ε∞ = 0.236 of unscreened exact exchange; the middle-range hybrid HISS; or plain r²SCAN, whose gap is too narrow. The cell has 160 sites, on r²SCAN's lattice, with one mean-value k-point and smooth cutoffs centred on 480 eV (HSE06 and HISS) and 510 eV (DD-r²SCAN and r²SCAN). Each charge's start came from a search of many sites, shapes and spins in r²SCAN and HSE06, on an earlier build. HSE06 relaxed those starts. To find two states that a downhill path joins, one charge's structure is then given the other charge and relaxed. Each method relaxed both states at those spins, and followed each along the line through the minima, with closed shells kept unpolarised. Lower electronic states were searched for at both minima's structures, and not at the other points. The points take a looser SCF tolerance than the default, which moved a test's energy by under 0.2 meV. Where the carrier leaves its orbital on the defect, the difference of the two curves is extended as a straight line. Levels have Kumagai and Oba's correction (Phys. Rev. B 89, 195205), and count from that method's own band edges. The ions beyond the cell are added, as a second vibration that a point charge displaces, to the relaxation energies, Huang–Rhys factors, light, barriers and cross-sections. Cross-sections follow Alkauskas, Yan and Van de Walle (Phys. Rev. B 90, 075202), on each method's anharmonic curves. All take HSE06's electron–phonon coupling with the bands within 26 meV of the edge, uncorrected for the cell's charge, and a point charge's Sommerfeld factor at HSE06's harmonic mean mass. That analysis is by our own code. There is no spin–orbit coupling, dispersion term, vibrational entropy or narrowing of the gap by vibrations.", "lab_check": {"result": "This kind missed most of the marks that were set before it was compared with measurements. Only its levels passed. The figures are HSE06's, mostly for Si, Ge and GaN, and no gate oxide or silicon nitride was checked.", "levels": "Passed in HSE06 and DD-r²SCAN, and missed in the other two. 55 of 57 were found, and missed by 0.13 eV on average (10% of the gap), and by up to 0.67. DD-r²SCAN's missed by 0.13, HISS's by 0.18 and r²SCAN's by 0.28. Differences within a host missed by 0.14 eV, which is 90% of their mean size, though those over 0.2 eV had the right sign in 93% of pairs. The only three in oxides (Ga₂O₃ and ZnO) were all about 0.4 eV too shallow (34 to 71% of their depth). HSE06's gaps of GaN and AlN are 8% too narrow, and the other hybrids' 5 to 16% too wide. Oxides' gaps may be further off.", "relaxation_energies": "Missed. 20 were too large by 0.17 eV on average (53% of the measured mean), as an offset and not a factor, and the other hybrids' were larger still. In GaN about 0.07 eV of that comes from how the measured ones are defined. Changes within a host were good to 28%, and those over 0.1 eV had the right sign in 96% of pairs. Ten phonon energies were 37% too low, largely as they leave out the ions beyond the cell.", "light": "Missed. All 16 energies were too low, by 0.45 eV on average (17%; DD-r²SCAN's missed by 12% and HISS's by 11%) and by up to 1.3 in ZnO, though changes over 0.2 eV within a host all had the right sign. Ten widths in GaN were within 11% on average, but their order was unreliable.", "cross_sections": "Missed badly. 30 of 44 got a value. The 16 that release under three times their relaxation energy were off by a median factor of 10, and by up to 10⁵. The other 14 were off by a median factor of about 6,000, and by up to 10¹⁰ or more, nearly all too low, as were all 7 at attractive centres.", "barriers": "Missed. The cross-sections' own had a value for only 11, which missed by 0.02 eV on average, or as much as their size. Of the 16 classical barriers on the curves, 8 were under 0.1 eV, and the rest were 0.12 to 2.3 eV. So a high barrier or a small cross-section here doesn't show that the real capture is slow."}, "known_error": "A random sample, of 69 levels of 25 defects, was repeated in HSE06 in a cell about twice as large, at one k-point. In gaps over 2 eV the levels moved by 0.3% of the gap on average, the relaxation energies by 1.5% of their mean and the barriers by 5% of theirs. In narrower gaps those were 1.3%, 7% and 27%, the last mostly in a few cases. Cross-sections typically moved under twofold, but at worst by over 10⁵ (in Ge). By the later, fuller set of those repeats, about one in nine distances between the minima, and one in seven Huang–Rhys factors, moved by 10% or more. Searching 26 crossings in all coordinates changed their barriers by about 20% of their mean, and lowered 5 by over 0.1 eV. In a small cell, VASP's HSE06 repeated 172 sums of the two relaxation energies to 0.3% of their mean in the wider gaps, and to 0.5% in the narrower. In one more it ended in another electronic state, and was 55% higher. A barrier that rests on an extended curve is rough. Searching 61 defects again, with three times the random moves, found a lower state at 7 of their 183 stable charges (4%).", "definitions": "Q is the mass-weighted distance along the straight line from the higher charge's minimum (x = 0) to the lower's (x = 1). A charge's relaxation energy is its energy at the other's structure above its own minimum. Its phonon energy is from the cell's curvature along Q about that minimum, and its Huang–Rhys factor counts the phonons in its relaxation. A barrier on the curves is the least classical energy at which the two states meet, with the carrier at its band's edge. Tunnelling or a crossing off the line can make a real activation energy far lower, and a repulsive centre's field adds to it. Marcus's is (released − λ)²/4λ, for the mean relaxation energy λ, where the two are within twofold. A capture is inverted if it releases more than the final charge's relaxation energy. Light's energies are vertical ones, between the level and that band's edge. They're given where they lie in the gap and both charges keep the carrier on the defect, and don't show that it glows. A width is at half height, for a Gaussian. It takes one vibration along the line for all those in the cell, and so is narrower than they would give wherever soft and stiff ones both take part. A cross-section is for direct capture by many phonons alone, into one final structure, and is the coefficient over √(3kT/m), with the density-of-states mass. It leaves out capture through excited or hydrogen-like states, other vibrations, Auger capture and light, so a real one can be far larger. The carrier is taken to be in its band, though many oxides trap holes by themselves. A host's atom between the sites, with an empty site beside it, has sometimes just swung aside by about 1 Å, with its bonds whole. A small v is a vacancy.", "notes_with_values_in_HSE06_unless_they_name_another_method": ["Some of these results are doubtful; see the notes after them."], "band_gap_eV": {"HSE06": 5.59, "DD-r²SCAN": 6.65, "HISS": 6.62, "r²SCAN": 4.91}, "level_above_valence_band_eV": {"HSE06": 0.58, "DD-r²SCAN": 0.98, "HISS": 1.0, "r²SCAN": -0.02}, "distance_between_the_minima_u½Å": {"HSE06": 2.19, "DD-r²SCAN": 2.12, "HISS": 2.15, "r²SCAN": 2.12}, "longest_move_of_an_atom_Å": {"HSE06": 0.26, "DD-r²SCAN": 0.26, "HISS": 0.26, "r²SCAN": 0.25}, "part_of_each_relaxation_energy_from_ions_beyond_the_cell_eV": 0.2, "states": [{"charge": 3, "net_spin_μB": 0, "structure_in_HSE06": "One Sc lies on a 4-fold site of Al, with 4 N at 1.99 to 2.87 Å. A 4-fold site of N is empty, 1.76 Å from the Sc. Of the host's other atoms, these have drawn together: Al–N from 3.08 to 2.13 Å.", "relaxation_energy_eV": {"HSE06": 0.93, "DD-r²SCAN": 0.98, "HISS": 1.04, "r²SCAN": 0.83}, "phonon_energy_meV": {"HSE06": 36, "DD-r²SCAN": 38, "HISS": 39, "r²SCAN": 35}, "Huang_Rhys_factor": {"HSE06": 22.0, "DD-r²SCAN": 23.0, "HISS": 24.0, "r²SCAN": 20.0}}, {"charge": 2, "net_spin_μB": 1, "structure_in_HSE06": "One Sc lies on a 4-fold site of Al, with 3 N at 2.01 to 2.06 Å. A 4-fold site of N is empty, 1.76 Å from the Sc.", "relaxation_energy_eV": {"HSE06": 1.02, "DD-r²SCAN": 1.04, "HISS": 1.08, "r²SCAN": 0.96}, "phonon_energy_meV": {"HSE06": 40, "DD-r²SCAN": 42, "HISS": 42, "r²SCAN": 39}, "Huang_Rhys_factor": {"HSE06": 22.0, "DD-r²SCAN": 22.0, "HISS": 23.0, "r²SCAN": 21.0}}], "electron_capture": {"reaction": "Sc_Al–v_N(+3) + e⁻ → Sc_Al–v_N(+2)", "centre": "attractive", "energy_released_eV": {"HSE06": 5.01, "DD-r²SCAN": 5.67, "HISS": 5.62, "r²SCAN": 4.93}, "barrier_on_the_curves_eV": {"HSE06": "over 2.5", "DD-r²SCAN": "over 2.5", "HISS": "over 2.5", "r²SCAN": "over 2.5"}, "Marcus's_barrier_eV": {"HSE06": "over 2.5", "DD-r²SCAN": "over 2.5", "HISS": "over 2.5", "r²SCAN": "over 2.5"}, "emitted_light_eV": {"HSE06": 4.0, "DD-r²SCAN": 4.63, "HISS": 4.54, "r²SCAN": 3.96}, "its_width_at_0_K_eV": {"HSE06": 0.54, "DD-r²SCAN": 0.55, "HISS": 0.55, "r²SCAN": 0.53}, "doubts_on_the_cross_section": "In HSE06 the capture releases over three times its relaxation energy, where one vibration gives far too little, and other routes usually take over. An attractive centre often captures much faster through its hydrogen-like states.", "direct_multiphonon_cross_section_at_300_K_cm²": {"HSE06": "under 1e-24", "DD-r²SCAN": "under 1e-24", "HISS": "under 1e-24", "r²SCAN": "under 1e-24"}, "in_HSE06": {"coupling_eV_per_u½Å": 0.045, "coupling_taken_at": "Sc_Al–v_N(+2)", "Sommerfeld_factor_at_300_K": 33.0}}, "hole_capture": {"reaction": "Sc_Al–v_N(+2) + h⁺ → Sc_Al–v_N(+3)", "centre": "repulsive", "energy_released_eV": {"HSE06": 0.58, "DD-r²SCAN": 0.98, "HISS": 1.0, "r²SCAN": -0.02}, "barrier_on_the_curves_eV": {"HSE06": 0.04, "DD-r²SCAN": 0.0, "HISS": 0.0}, "Marcus's_barrier_eV": {"HSE06": 0.04, "DD-r²SCAN": 0.0, "HISS": 0.0, "r²SCAN": 0.24}, "absorbed_light_that_frees_the_carrier_eV": {"HSE06": 1.6, "DD-r²SCAN": 2.02, "HISS": 2.08, "r²SCAN": 0.94}, "doubts_on_the_cross_section": "A point charge overstates the repulsion of so heavy or weakly screened a carrier.", "direct_multiphonon_cross_section_at_300_K_cm²": {"HSE06": 9.3e-22, "DD-r²SCAN": 3.2e-21, "HISS": 3.1e-21, "r²SCAN": "under 1e-24"}, "its_range_among_the_hybrids_in_decades": 0.5, "in_HSE06": {"coupling_eV_per_u½Å": 0.0078, "coupling_taken_at": "Sc_Al–v_N(+3)", "Sommerfeld_factor_at_300_K": 4.3e-06, "coefficient_at_300_K_cm³_per_s": 8.7e-15, "cross_section_cm²": {"150 K": 2e-23, "450 K": 5.7e-21}, "its_activation_energy_near_300_K_eV": 0.13}}, "agreement_between_methods": {"the_level_lies": {"in the gap's lower half": "HSE06, DD-r²SCAN and HISS", "outside the gap": "r²SCAN"}, "the_lower_barrier_on_the_curves_is": {"the hole's": "HSE06, DD-r²SCAN, HISS and r²SCAN"}, "the_electron's_capture_is": {"inverted": "HSE06, DD-r²SCAN, HISS and r²SCAN"}, "the_hole's_capture_is": {"not inverted": "HSE06, DD-r²SCAN, HISS and r²SCAN"}, "range_of_λ_among_the_hybrids_as_percent_of_its_mean": 9}, "atoms_in_HSE06": {"orbital_that_takes_the_carrier": "By Löwdin's projections at x = 0.5 and one k-point, which can make like atoms differ, it has 24% on Sc1 (mostly d), 16% on Al1 (mostly p) and 16% on Al2 (mostly p), and 4% on the half of the atoms that is furthest from the defect.", "bonds_and_near_distances_that_change_most_Å_from_+3_to_+2": ["Al2–Al1 3.907 → 3.464", "Al3–Al2 4.083 → 3.755", "Al3–Al1 4.079 → 3.752", "Sc1–Al2 3.48 → 3.25", "Sc1–Al1 3.47 → 3.24", "Al3–N6 2.133 → 2.314", "Al5–Al3 2.613 → 2.689", "Al6–Al3 2.613 → 2.689", "Al3–Al4 2.616 → 2.691", "N4–Al1 1.804 → 1.839", "N5–Al2 1.804 → 1.839"], "shortest_distances_between_a_vacancy's_neighbours_Å": ["Al–Sc 3.47 → 3.24 (3.11 in the perfect crystal)", "Al–Sc 3.48 → 3.25 (3.11 in the perfect crystal)", "Al–Sc 3.55 → 3.44 (3.07 in the perfect crystal)", "Al–Al 3.91 → 3.46 (3.11 in the perfect crystal)", "Al–Al 4.08 → 3.75 (3.07 in the perfect crystal)", "Al–Al 4.08 → 3.75 (3.07 in the perfect crystal)"], "columns": "atom | place at x = 0, in Å from the defect's middle | move to x = 1, in Å | moments at x = 0 and 1, in μB", "nearest_atoms": ["Sc1 | 0.00 -0.85 0.22 | 0.00 0.01 0.02 | 0.00 0.23", "N1 | 1.63 -1.88 -0.26 | 0.01 0.00 0.00 | 0.00 0.00", "N2 | -1.63 -1.88 -0.26 | -0.01 0.00 0.00 | 0.00 0.00", "N3 | 0.00 -0.91 2.27 | 0.00 -0.01 0.02 | 0.00 0.00", "Al1 | 1.95 2.00 0.52 | -0.22 -0.12 -0.08 | 0.00 0.17", "Al2 | -1.96 2.01 0.52 | 0.22 -0.12 -0.08 | 0.00 0.17", "Al3 | 0.00 0.88 -2.88 | 0.00 0.01 0.14 | 0.00 0.06", "N4 | 3.10 0.84 -0.24 | -0.01 0.01 0.01 | 0.00 0.02", "N5 | -3.10 0.84 -0.24 | 0.01 0.01 0.01 | 0.00 0.02", "N6 | 0.00 0.85 -5.01 | 0.00 0.00 -0.04 | 0.00 0.00", "Al4 | 0.00 -1.05 -4.65 | 0.00 0.03 0.01 | 0.00 0.00", "Al5 | -1.65 1.81 -4.68 | 0.02 -0.01 0.01 | 0.00 0.00", "Al6 | 1.65 1.80 -4.68 | -0.02 -0.01 0.01 | 0.00 0.00"]}, "curves_in_HSE06": {"columns": "x | Q in u½Å | the cell's energy in eV above its own minimum, of Sc_Al–v_N(+3) | of Sc_Al–v_N(+2). Brackets mark a point that the curve leaves out, as one charge's electrons are changing their state there or before it, and a dash one that wasn't obtained.", "points": ["-1.85 | -4.06 | 2.620 | 5.773", "-1.38 | -3.01 | 1.411 | 4.092", "-0.91 | -1.98 | 0.603 | 2.724", "-0.44 | -0.96 | 0.139 | 1.615", "0.00 | 0.00 | 0.000 | 0.817", "0.25 | 0.55 | 0.046 | 0.471", "0.50 | 1.09 | 0.183 | 0.215", "0.75 | 1.64 | 0.412 | 0.055", "1.00 | 2.19 | 0.732 | 0.000", "1.40 | 3.06 | 1.424 | 0.150", "1.80 | 3.93 | (2.273) | 0.609", "2.20 | 4.81 | (3.188) | 1.400", "2.63 | 5.75 | – | 2.529"]}, "host_crystal": {"primitive_cell_Å": ["3.1071 0.0000 0.0000", "-1.5536 2.6908 0.0000", "0.0000 0.0000 4.9789"], "supercell_matrix": [[-4, 0, 0], [1, -2, 2], [2, 5, 0]], "nearest_image_Å": 12.4, "means_over_directions_in_r²SCAN": {"optical_permittivity": 4.24, "static_permittivity": 8.23, "mean_longitudinal_optical_phonon_meV": 113}, "masses_of_one_band_and_valley_in_HSE06": {"electron": {"density_of_states": 0.3, "harmonic_mean": 0.3}, "hole": {"density_of_states": 1.6, "harmonic_mean": 0.64}}}, "notes_on_the_results": {"notes_with_values_in_HSE06_unless_they_name_another_method": ["In r²SCAN the level lies outside the gap, so one of the two charges would give up its carrier to a band."]}, "run_times": ["HSE06 relaxation and search for lower electronic states in our DFT code, 3 runs (159 atoms): 15 to 39 s each on one H100.", "HSE06 in our DFT code: both charges' relaxations, the points of both curves, and the searches for lower electronic states (159 atoms): 106 s on one H100.", "HSE06 relaxation of the perfect supercell, and band edges in the primitive cell, in our DFT code (160 atoms): 16 s on one H200.", "HSE06 electron–phonon couplings with the band edges in our DFT code (159 atoms): 91 s on one H100.", "DD-r²SCAN in our DFT code: both charges' relaxations, the points of both curves, and the searches for lower electronic states (159 atoms): 143 s on one H100.", "DD-r²SCAN relaxation of the perfect supercell, and band edges in the primitive cell, in our DFT code (160 atoms): 17 s on one H200.", "HISS in our DFT code: both charges' relaxations, the points of both curves, and the searches for lower electronic states (159 atoms): 220 s on one H100.", "HISS relaxation of the perfect supercell, and band edges in the primitive cell, in our DFT code (160 atoms): 34 s on one H200.", "r²SCAN in our DFT code: both charges' relaxations, the points of both curves, and the searches for lower electronic states (159 atoms): 442 s on 32 vCPUs (Intel Xeon 6975P-C).", "r²SCAN relaxation of the perfect supercell, and band edges in the primitive cell, in our DFT code (160 atoms): 12 s on one H200."]}